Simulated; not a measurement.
{"formula": "Hf3Mn8Al", "space_group": "P3m1", "property": "electric field gradients and quadrupole couplings", "method": {"name": "r²SCAN", "program": "dft", "known_error": "In our tests on 74 crystals, none a known magnet or with a U, 83 quadrupole couplings lay typically 10% from the measured ones, but small ones can be far off, and in four salts with nearly degenerate d orbitals Fe's Mössbauer splittings were mostly 1.6 to 3 times too large."}, "notes": ["The gradients are for atoms at rest. Vzz is the tensor's principal value of largest size. A coupling is the size of eQVzz/h, for the isotope's tabulated quadrupole moment Q (Stone, IAEA, INDC(NDS)-0833, 2021). A site's number counts its element's sites in the structure's order.", "Spin–orbit coupling is left out, which can move the gradients at and beside Hf. In our tests it moved some heavy elements' by next to nothing, and Bi's in Bi₂Se₃ by over half.", "The remaining notes are on the crystal's structure and ground state.", "r²SCAN can give a metal moments that are too large, or that the real one lacks, and can choose the wrong order.", "r²SCAN's large moments on Mn made several metals' volumes over 5% too large in our tests."], "caution": "Some of these results are doubtful; see the notes after them.", "structure": {"cell": {"a": 5.094, "c": 8.132}, "sites": [["Hf", "1a", 0, 0, 0], ["Hf", "1a", 0, 0, 0.3653], ["Hf", "1b", "1/3", "2/3", 0.5137], ["Mn", "1c", "2/3", "1/3", 0.4345], ["Mn", "1c", "2/3", "1/3", 0.9352], ["Mn", "3d", 0.495, 0.505, 0.1853], ["Mn", "3d", 0.8382, 0.1618, 0.6888], ["Al", "1b", "1/3", "2/3", 0.8774]], "relaxed_in": "r²SCAN", "starting_structure": "a calculated one, made by putting other elements into a structure from the Materials Project or the Crystallography Open Database and relaxing it with the learned potential PET-OMat"}, "values": {"sites": {"Hf1": {"Vzz_1e21_V_per_m2": -9.96, "asymmetry": 0.2, "isotope": "177Hf", "quadrupole_coupling_size_MHz": 812, "highest_NQR_line_MHz": 173}, "Hf2": {"Vzz_1e21_V_per_m2": -4.99, "asymmetry": 0.2, "isotope": "177Hf", "quadrupole_coupling_size_MHz": 406, "highest_NQR_line_MHz": 86.7}, "Hf3": {"Vzz_1e21_V_per_m2": -6.62, "asymmetry": 0.26, "isotope": "177Hf", "quadrupole_coupling_size_MHz": 539, "highest_NQR_line_MHz": 115}, "Mn1": {"Vzz_1e21_V_per_m2": -2.82, "asymmetry": 0.15, "isotope": "55Mn", "quadrupole_coupling_size_MHz": 22.5, "highest_NQR_line_MHz": 6.73}, "Mn2": {"Vzz_1e21_V_per_m2": -3.61, "asymmetry": 0.14, "isotope": "55Mn", "quadrupole_coupling_size_MHz": 28.8, "highest_NQR_line_MHz": 8.61}, "Mn3": {"Vzz_1e21_V_per_m2": 2.83, "asymmetry": 0.18, "isotope": "55Mn", "quadrupole_coupling_size_MHz": 22.6, "highest_NQR_line_MHz": 6.73}, "Mn4": {"Vzz_1e21_V_per_m2": -3.11, "asymmetry": 0.73, "isotope": "55Mn", "quadrupole_coupling_size_MHz": 24.8, "highest_NQR_line_MHz": 6.87}, "Al": {"Vzz_1e21_V_per_m2": -0.94, "asymmetry": 0.98, "isotope": "27Al", "quadrupole_coupling_size_MHz": 3.33, "highest_NQR_line_MHz": 0.884}}}, "ground_state": {"method": "r²SCAN", "program": "dft", "energy_above_hull_meV_per_atom": 35, "magnetic_order": "antiferromagnetic"}, "notes_on_the_results": {"notes": ["By Löwdin's projections, Al's p orbital along the axis of Vzz holds 0.97 electrons, and the two across it 0.92 each on average. These counts move charge from anions to cations, so they compare only between sites with like neighbours, and to about 0.03 electron. In our tests an imbalance of under 0.2 electron followed the gradient poorly.", "At Hf1, Hf2, Hf3, Mn1, Mn2, Mn3 and Mn4, a coarser mesh of k-points may change the gradient by up to a quarter, or by 0.04 × 10²¹ V/m² where it is small.", "The gradients are those of the magnetic state, whose order, uneven filling of the orbitals or slight distortion can give a site a gradient or an asymmetry that the structure's symmetry forbids. Where it makes a site's atoms differ, the largest is given. Vzz runs from +2.47 to +2.83 at Mn3 and from −3.11 to −2.63 at Mn4. An NQR line leaves out the hyperfine field of that order, which would split it.", "Where the asymmetry is near 1, Vzz's sign and axis say little.", "The remaining notes are on the crystal's structure and ground state.", "A non-collinear magnetic order, of which none was calculated, is likely to be lower.", "In its magnetic order, a distortion strains the crystal by up to 1.4% and shifts atoms by up to 0.06 Å, which is averaged out in the structure that is given."]}, "run_times": {"this_property": ["r²SCAN single point with electric field gradients, 2 runs (24 atoms, spin-polarised): 2.5 min (240 k-points) and 7.2 min (512 k-points) on 16 vCPUs (AMD EPYC).", "r²SCAN single point (24 atoms, 240 k-points, spin-polarised): 3.0 min on 16 vCPUs (AMD EPYC).", "Together these used 3.4 vCPU-hours."]}}